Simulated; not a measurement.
{"formula": "LiOH·H2O", "space_group": "C2/m", "property": "Seebeck coefficient against doping and temperature", "of": {"carriers": "electrons"}, "method": {"name": "Boltzmann equation at a constant relaxation time, on r²SCAN's bands with spin–orbit coupling and without rVV10", "program": "The DFT code and BoltzTraP2 26.3.1", "known_error": "In our only tests with gaps over 1 eV in r²SCAN, on three oxides and TiCoSb, whose gaps reach 2.2 eV, it fell short of all 14 measured coefficients, typically by a third."}, "notes": ["BoltzTraP2 interpolated the bands from 399 k-points that symmetry leaves distinct, and misses further points near the edges by about 1 meV.", "Each mass is that of one parabolic band with as many electrons and the same conductivity or Seebeck coefficient.", "The values without an axis are for grains of all orientations side by side. In so low a symmetry the axes are the conductivity's principal ones, which are found anew at each doping and temperature.", "While one sign of carrier conducts, the coefficient depends on how the relaxation time changes with energy, and not on its length. The second set of values has scattering in proportion to the density of states, which in doped crystals missed measurements by more, nearly always falling short, and sometimes had the wrong sign.", "The highest power factor is sought among the dopings of 10¹⁷ to 10²¹ per cm³ that give the coefficient the carriers' own sign, and leave the Fermi level within 0.5 eV of the gap.", "Doping only moves the Fermi level in the static crystal's bands, which is crude at 10²¹ per cm³. Phonon drag and polarons are left out, and whether the crystal can be so doped or so heated isn't calculated.", "The remaining notes are on the crystal's structure and ground state.", "The gap in r²SCAN+rVV10 is typically 20 to 30% too narrow, by our tests."], "caution": "Some of these results are doubtful; see the notes after them.", "structure": {"cell": {"a": 7.25, "b": 8.207, "c": 3.127, "beta": 109.19}, "sites": [["Li", "4g", 0, 0.1524, 0], ["O", "4h", 0, 0.2935, 0.5], ["O", "4i", 0.2158, 0, 0.0976], ["H", "4i", 0.2395, 0, 0.8108], ["H", "8j", 0.1127, 0.3687, 0.6457]], "relaxed_in": "r²SCAN+rVV10", "starting_structure": "a calculated one from the Materials Project"}, "values": {"net_doping_per_cm3": [1e+18, 1e+19, 1e+20, 1e+21], "seebeck_coefficient_microvolt_per_K": {"300 K": [-418, -226, -76, null], "600 K": [-509, -313, -135, null], "900 K": [-562, -365, -179, null]}, "seebeck_coefficient_with_scattering_by_density_of_states_microvolt_per_K": {"300 K": [-369, -183, -50, null], "600 K": [-460, -266, -98, null], "900 K": [-512, -316, -135, null]}, "seebeck_coefficient_by_axis_microvolt_per_K": {"best conducting": {"300 K": [-419, -227, -76, null], "600 K": [-510, -314, -136, null], "900 K": [-564, -367, -181, null]}, "second": {"300 K": [-418, -226, -75, null], "600 K": [-508, -312, -134, null], "900 K": [-561, -364, -178, null]}, "third": {"300 K": [-418, -226, -76, null], "600 K": [-508, -312, -135, null], "900 K": [-562, -364, -178, null]}}, "conductivity_over_relaxation_time_1e18_per_ohm_m_s": {"300 K": [0.05, 0.5, 4.8, null], "600 K": [0.049, 0.49, 4.8, null], "900 K": [0.048, 0.48, 4.7, null]}, "conductivity_over_relaxation_time_by_axis_1e18_per_ohm_m_s": {"best conducting": {"300 K": [0.058, 0.58, 5.6, null], "600 K": [0.057, 0.57, 5.6, null], "900 K": [0.056, 0.56, 5.5, null]}, "second": {"300 K": [0.047, 0.46, 4.5, null], "600 K": [0.045, 0.45, 4.4, null], "900 K": [0.044, 0.44, 4.3, null]}, "third": {"300 K": [0.046, 0.46, 4.4, null], "600 K": [0.044, 0.44, 4.3, null], "900 K": [0.043, 0.43, 4.2, null]}}, "fermi_level_above_the_conduction_band_bottom_eV": {"300 K": [-0.06, 0.01, 0.13, null], "600 K": [-0.18, -0.05, 0.12, null], "900 K": [-0.31, -0.13, 0.09, null]}, "conductivity_mass_in_electron_masses": {"300 K": [0.56, 0.57, 0.58, null], "600 K": [0.58, 0.58, 0.59, null], "900 K": [0.59, 0.59, 0.6, null]}, "seebeck_mass_in_electron_masses": {"300 K": [0.56, 0.56, 0.57, null], "600 K": [0.56, 0.56, 0.57, null], "900 K": [0.57, 0.57, 0.57, null]}, "highest_power_factor_over_relaxation_time_1e10_W_per_m_K2_s": {"300 K": 3.1, "600 K": 8.7, "900 K": 16}, "doping_at_that_power_factor_per_cm3": {"300 K": 4e+19, "600 K": 1e+20, "900 K": 2e+20}, "seebeck_coefficient_at_that_power_factor_microvolt_per_K": {"300 K": -129, "600 K": -133, "900 K": -134}, "gap_of_these_bands_eV": 5.56}, "ground_state": {"method": "r²SCAN+rVV10", "program": "dft", "energy_above_hull_meV_per_atom": 0, "magnetic_order": "none"}, "notes_on_the_results": {"notes": ["The bands have a gap of 5.56 eV, against a gap of 5.56 eV without spin–orbit coupling.", "Within 0.3 eV of their bottom, the conduction bands have minima at Γ (one valley).", "A null Seebeck coefficient at one doping is where the Fermi level would lie over 0.5 eV beyond the gap, which wasn't calculated.", "The remaining notes are on the crystal's structure and ground state.", "Learned potentials relaxed some other structures of this formula and put them higher, and DFT didn't calculate them, so one may still be lower."]}, "run_times": {"this_property": ["r²SCAN single point, 2 runs (12 atoms): 7 s (112 k-points) and 11 s (432 k-points) on 4 vCPUs (AMD EPYC).", "r²SCAN single point with band energies (12 atoms, 112 k-points, bands at 209 k-points): 6 s on 16 vCPUs (AMD EPYC).", "r²SCAN single point with band energies (12 atoms, 112 k-points, bands at 20 k-points): 7 s on 4 vCPUs (AMD EPYC).", "r²SCAN+SOC single point with band energies, 3 runs (12 atoms, 112 k-points): from 3 s (bands at 46 k-points) to 5 s (bands at 265 k-points) on 16 vCPUs (AMD EPYC), summing to 13 s.", "BoltzTraP2, band interpolation and Boltzmann transport (12 atoms, 7 bands, 399 irreducible k-points): 8 s on 4 vCPUs (AMD EPYC).", "BoltzTraP2, band interpolation and search for valleys (12 atoms, 7 bands, 399 irreducible k-points): 4 s on 4 vCPUs (AMD EPYC).", "Together these used 7.5 vCPU-minutes."]}}